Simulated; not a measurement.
{"formula": "CaMgMnF6", "space_group": "P-31c", "property": "Bader charges", "method": {"name": "r²SCAN+U (U = 1.7 eV on Mn), with Bader's analysis of the density", "program": "our DFT code", "known_error": "In our tests on over 100 crystals, our DFT code's and VASP's mean charges of an element differed by 0.01 e in the median, and by about 0.3 e at most, in perchlorates, where our DFT code's match a calculation with all the electrons."}, "notes": ["A Bader charge is not an oxidation state: in a salt it's usually smaller, and in an alloy it also counts how the atoms share the space.", "Our own script averages the atoms' charges, and gives any maximum of the density on a bond between two like atoms of a non-metal or metalloid to those atoms.", "The remaining notes are on the crystal's structure and ground state.", "In our tests on five chlorides and bromides, the gap in r²SCAN with a U was up to 1.5 eV too narrow. We have tested no fluoride, whose gap may be several eV too narrow.", "r²SCAN+U can choose the wrong magnetic order, or give one to a crystal that really has none."], "caution": "The crystal's structure or ground state is in some doubt; see the notes after the results.", "structure": {"cell": {"a": 5.465, "c": 8.875}, "sites": [["Ca", "2c", "1/3", "2/3", 0.25], ["Mg", "2d", "2/3", "1/3", 0.25], ["Mn", "2b", 0, 0, 0], ["F", "12i", 0.0364, 0.3509, 0.6285]], "relaxed_in": "r²SCAN+U (U = 1.7 eV on Mn)", "starting_structure": "a calculated one from the Alexandria database"}, "values": {"mean_charges_e": {"Ca": 1.68, "Mg": 1.79, "Mn": 1.67, "F": -0.86}, "mean_basin_volumes_Å3": {"Ca": 11.7, "Mg": 4.5, "Mn": 10.4, "F": 14.7}}, "ground_state": {"method": "r²SCAN+U", "program": "our DFT code", "energy_above_hull_meV_per_atom": 75, "magnetic_order": "antiferromagnetic", "kind_of_order_is_decided_in_this_method": false}, "notes_on_the_results": {"notes": ["The remaining notes are on the crystal's structure and ground state.", "The magnetic order is undecided, since the lowest states are too close to rank with confidence.", "The gap depends on the order: in r²SCAN+U and on the same k-points, another state, with a net moment of 5.0 μB per formula unit, has a gap that is 0.34 eV narrower."]}, "run_times": {"this_property": ["Our DFT code, r²SCAN+U single point with Bader charges (18 atoms, 245 k-points, spin-polarised): 24 s on 16 vCPUs (AMD EPYC)."]}}